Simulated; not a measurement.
{"formula": "Ti2PdPt", "space_group": "P4/mmm", "property": "plasma frequency and Fermi velocity", "method": {"name": "r²SCAN", "program": "The DFT code and BoltzTraP2 26.3.1", "known_error": "In our tests on 28 metals, its plasma frequencies missed the measured ones by 13% in the median and were mostly too high, most of all in the magnets Fe and FeSn, at 1.7 and 2.6 times the measured."}, "notes": ["BoltzTraP2 interpolated the bands from 2601 irreducible k-points. The sums over the Fermi surface are at 300 K, without spin–orbit coupling. The plasma frequency is Drude's, unscreened. All electrons are taken to have one mean free path λ, which isn't calculated. Correlations that make electrons heavier are left out.", "These are the figures of the magnetic order that is given, and can change much with that order.", "The remaining notes are on the crystal's structure and ground state.", "r²SCAN can give a metal moments that are too large, or that the real one lacks, and can choose the wrong order."], "values": {"plasma_frequency_eV": 4.99, "rms_fermi_velocity_1e5_m_per_s": 4.62, "resistivity_times_mean_free_path_1e-16_ohm_m2": 9.49, "lowest_plasma_frequency_eV": 4.55, "highest_plasma_frequency_eV": 5.78, "resistivity_times_mean_free_path_along_best_axis_1e-16_ohm_m2": 7.64, "resistivity_times_mean_free_path_along_worst_axis_1e-16_ohm_m2": 10.8}, "structure": {"cell": {"a": 4, "c": 3.849}, "sites": [["Ti", "2e", 0, 0.5, 0.5], ["Pd", "1a", 0, 0, 0], ["Pt", "1c", 0.5, 0.5, 0]], "relaxed_in": "r²SCAN", "starting_structure": "a calculated one from the Alexandria database"}, "ground_state": {"method": "r²SCAN", "program": "dft", "energy_above_hull_meV_per_atom": 24, "magnetic_order": "antiferromagnetic"}, "notes_on_the_results": {"notes": ["The plasma frequency is 4.55 eV in the ab plane and 5.78 along c, with a root mean square of 4.99. On their own k-mesh, these sums have 0.69 states per eV and atom at the Fermi level.", "The resistivity times λ is 10.8 × 10⁻¹⁶ Ω m² in the ab plane and 7.64 along c, with a harmonic mean of 9.49."]}, "run_times": {"this_property": ["r²SCAN single point with band energies, 13 runs (8 atoms, 1,728 k-points, spin-polarised): from 21 s (bands at 72 k-points) to 33 s (bands at 650 k-points) on 16 vCPUs, summing to 6.2 min.", "BoltzTraP2, band interpolation and Boltzmann transport, 5 runs (8 atoms, 16 bands): from 13 s (72 irreducible k-points) to 79 s (2,601 irreducible k-points) on 4 vCPUs (Intel Xeon), summing to 2.6 min.", "Together these used 1.8 vCPU-hours."]}}